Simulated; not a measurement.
{"formula": "MgHgSn2As4", "space_group": "I-4", "property": "orbital make-up of the electronic states", "method": {"name": "r²SCAN+rVV10, with Löwdin's projections of the states", "program": "our DFT code", "known_error": "In our tests on 61 crystals, our DFT code and VASP agreed within 0.05 eV on a centre and 1 point on a share nine times in ten, but another choice of orbitals often changes a share by 10 to 60% of itself, and typically moves a centre by 0.1 eV, or by 0.3 for an early metal's d and 0.7 for a metal's p."}, "notes": ["Our DFT code projects the states on free atoms' orbitals, made orthogonal by Löwdin's method, and our own script averages over energy, so counts and shares are approximate.", "A shell's centre is the mean energy of the middle 80% of its filled states, over all its element's atoms, and its marks are the means around their 10% and 90% points. Its count includes its share of the bonds, so a formally empty shell has one too.", "Energies are from the valence-band top, and states are counted down to −17 eV. A shell may have gaps between its marks, so its centre is a mean and needn't be a level. Weight in a distant band can pull a mark far out, and the centre too.", "The shares of the highest filled and the lowest empty state are means over any states that are degenerate with them. Those within 0.3 eV can differ, since a flatter band nearby can outweigh that state.", "The rest of the states lies in shells that aren't named, such as most elements' outer s, or in no orbital, as between the atoms. Most metals' empty p shells aren't projected on, so their neighbours' counts and shares take in part of that weight.", "These states are calculated without spin–orbit coupling, which would split Hg 5d and Sn 5p.", "The remaining notes are on the crystal's structure and ground state.", "The ground state's two gaps alone don't show whether spin–orbit coupling has inverted the bands."], "caution": "Some of these results are doubtful; see the notes after them.", "structure": {"cell": {"a": 6.097, "c": 11.915}, "sites": [["Mg", "2a", 0, 0, 0], ["Hg", "2c", 0, 0.5, 0.25], ["Sn", "2b", 0, 0, 0.5], ["Sn", "2d", 0, 0.5, 0.75], ["As", "8g", 0.2466, 0.2517, 0.8766]], "relaxed_in": "r²SCAN+rVV10", "starting_structure": "a calculated one from the Open Quantum Materials Database"}, "values": {"filled_shells": {"Hg 5d": {"electrons_per_atom": 9.9, "centre_eV": -6.86, "lower_mark_eV": -7.4, "upper_mark_eV": -5.9}, "Sn 5s": {"electrons_per_atom": 1.3, "centre_eV": -8.0, "lower_mark_eV": -12.0, "upper_mark_eV": -5.0}, "Sn 5p": {"electrons_per_atom": 2.2, "centre_eV": null, "lower_mark_eV": null, "upper_mark_eV": -1.6}, "As 4s": {"electrons_per_atom": 1.7, "centre_eV": -10.67, "lower_mark_eV": -12.0, "upper_mark_eV": -5.2}, "As 4p": {"electrons_per_atom": 4.0, "centre_eV": -2.48, "lower_mark_eV": -6.1, "upper_mark_eV": -0.7}}, "shares_within_0.3_eV_of_the_valence_band_top_percent": {"As 4p": 88, "Sn 5p": 4, "Hg 5d": 3, "As 4s": 1, "the rest": 4}, "shares_within_0.3_eV_of_the_conduction_band_bottom_percent": {"As 4p": 27, "As 4s": 25, "Sn 5s": 20, "Sn 5p": 1, "the rest": 27}, "shares_of_the_highest_filled_state_percent": {"As 4p": 89, "Sn 5p": 4, "Hg 5d": 3, "the rest": 4}, "shares_of_the_lowest_empty_state_percent": {"As 4s": 29, "Sn 5s": 22, "As 4p": 17, "the rest": 31}}, "ground_state": {"method": "r²SCAN+rVV10", "program": "our DFT code", "energy_above_hull_meV_per_atom": 13, "magnetic_order": "none"}, "notes_on_the_results": {"notes": ["Part of Sn 5p lies far down, among the s bands, which pull its lower mark down to −11.0 eV, and can pull its centre too, which comes out at −4.35 eV, so neither is given as a value.", "At the conduction-band bottom the band is so light that few k-points lie near it, so the shares within 0.3 eV of it may be off by 10 points.", "The remaining notes are on the crystal's structure and ground state.", "In r²SCAN+rVV10, a gap as narrow as this crystal's is often half the real one, or less."]}, "run_times": {"this_property": ["Our DFT code, r²SCAN+rVV10 single point with density of states (8 atoms, 6×6×6 k-mesh, 10×10×10 k-mesh for the density of states): 25 s on 16 vCPUs (AMD EPYC)."]}}